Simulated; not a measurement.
{"series": "Responses to fields and strains: AlN with n Mg on cation sites and n Zr on cation sites, in a cell of 48 formula units, as a film at +1% strain", "what_changes": "the number n", "about": "These values are gathered from the members' own records, and the series may have further members that aren't given here. A pair of members is compared in the methods that have both. The methods disagree on it if two put it in opposite orders, each by more than any stated margin, and it's otherwise too close to tell if one is within that margin. Signs are counted likewise. A percentage is null where the mean size is within the margin. Agreement between methods doesn't show that they're right.", "quantities": [{"quantity": "the wurtzite phase's static permittivity along c", "methods_and_checks": ["DFT, for one domain at 0 K, from structures that the learned potential PET-MAD proposed. Each functional has its own relaxations. Against measurements, the static permittivity of stress-free cells in r²SCAN+rVV10 had errors of −35 to +15% (9 values) in AlN and its alloys."], "members": [{"member": "n = 0 (Al48N48)", "r²SCAN+rVV10": 9.34, "r²SCAN": 9.35, "PBEsol": 10.02, "LDA": 9.75}, {"member": "n = 4 (Al40Mg4Zr4N48)", "r²SCAN+rVV10": 11.5, "r²SCAN": 11.52, "PBEsol": 12.41, "LDA": 12.11}, {"member": "n = 8 (Al32Mg8Zr8N48)", "r²SCAN+rVV10": 13.45, "r²SCAN": 13.42, "PBEsol": 14.56, "LDA": 14.35}], "agreement": {"margin": 0.05, "all methods": {"on_each_member's_sign": {"agree": 3, "disagree": 0}, "on_each_pair's_order": {"agree": 3, "disagree": 0}}, "r²SCAN against r²SCAN+rVV10": {"on_each_member's_sign": {"agree": 3, "disagree": 0}, "on_each_pair's_order": {"agree": 3, "disagree": 0}, "mean_difference": 0.0, "mean_absolute_difference_as_percent_of_the_mean_size": 0.2, "mean_absolute_difference_in_changes_between_members_as_percent_of_their_mean_size": 1.2}, "PBEsol against r²SCAN+rVV10": {"on_each_member's_sign": {"agree": 3, "disagree": 0}, "on_each_pair's_order": {"agree": 3, "disagree": 0}, "mean_difference": 0.9, "mean_absolute_difference_as_percent_of_the_mean_size": 7.9, "mean_absolute_difference_in_changes_between_members_as_percent_of_their_mean_size": 10.5}, "LDA against r²SCAN+rVV10": {"on_each_member's_sign": {"agree": 3, "disagree": 0}, "on_each_pair's_order": {"agree": 3, "disagree": 0}, "mean_difference": 0.64, "mean_absolute_difference_as_percent_of_the_mean_size": 5.6, "mean_absolute_difference_in_changes_between_members_as_percent_of_their_mean_size": 11.9}}}, {"quantity": "the wurtzite phase's e33, in C/m²", "methods_and_checks": ["DFT, for one domain at 0 K, from structures that the learned potential PET-MAD proposed. Each functional has its own relaxations. Against measurements, the constants e of stress-free cells in r²SCAN+rVV10 had errors of −13 to +24% (14 values) in AlN and its alloys."], "members": [{"member": "n = 0 (Al48N48)", "r²SCAN+rVV10": 1.69, "r²SCAN": 1.65, "PBEsol": 1.78, "LDA": 1.84}, {"member": "n = 4 (Al40Mg4Zr4N48)", "r²SCAN+rVV10": 2.16, "r²SCAN": 2.1, "PBEsol": 2.28, "LDA": 2.38}, {"member": "n = 8 (Al32Mg8Zr8N48)", "r²SCAN+rVV10": 2.69, "r²SCAN": 2.61, "PBEsol": 2.86, "LDA": 2.99}], "agreement": {"margin": 0.015, "all methods": {"on_each_member's_sign": {"agree": 3, "disagree": 0}, "on_each_pair's_order": {"agree": 3, "disagree": 0}}, "r²SCAN against r²SCAN+rVV10": {"on_each_member's_sign": {"agree": 3, "disagree": 0}, "on_each_pair's_order": {"agree": 3, "disagree": 0}, "mean_difference": -0.06, "mean_absolute_difference_as_percent_of_the_mean_size": 2.8, "mean_absolute_difference_in_changes_between_members_as_percent_of_their_mean_size": 4.0}, "PBEsol against r²SCAN+rVV10": {"on_each_member's_sign": {"agree": 3, "disagree": 0}, "on_each_pair's_order": {"agree": 3, "disagree": 0}, "mean_difference": 0.127, "mean_absolute_difference_as_percent_of_the_mean_size": 5.8, "mean_absolute_difference_in_changes_between_members_as_percent_of_their_mean_size": 8.0}, "LDA against r²SCAN+rVV10": {"on_each_member's_sign": {"agree": 3, "disagree": 0}, "on_each_pair's_order": {"agree": 3, "disagree": 0}, "mean_difference": 0.223, "mean_absolute_difference_as_percent_of_the_mean_size": 10.2, "mean_absolute_difference_in_changes_between_members_as_percent_of_their_mean_size": 15.0}}}, {"quantity": "the wurtzite phase's d33 with its plane clamped, in pm/V", "methods_and_checks": ["DFT, for one domain at 0 K, from structures that the learned potential PET-MAD proposed. Each functional has its own relaxations. Against measurements, the constants d of stress-free cells in r²SCAN+rVV10 had errors of −22 to +28% (9 values) in AlN and its alloys."], "members": [{"member": "n = 0 (Al48N48)", "r²SCAN+rVV10": 4.78, "r²SCAN": 4.65, "PBEsol": 5.5, "LDA": 5.43}, {"member": "n = 4 (Al40Mg4Zr4N48)", "r²SCAN+rVV10": 7.84, "r²SCAN": 7.58, "PBEsol": 9.16, "LDA": 9.17}, {"member": "n = 8 (Al32Mg8Zr8N48)", "r²SCAN+rVV10": 12.94, "r²SCAN": 12.43, "PBEsol": 15.62, "LDA": 15.75}], "agreement": {"margin": 0.05, "all methods": {"on_each_member's_sign": {"agree": 3, "disagree": 0}, "on_each_pair's_order": {"agree": 3, "disagree": 0}}, "r²SCAN against r²SCAN+rVV10": {"on_each_member's_sign": {"agree": 3, "disagree": 0}, "on_each_pair's_order": {"agree": 3, "disagree": 0}, "mean_difference": -0.3, "mean_absolute_difference_as_percent_of_the_mean_size": 3.5, "mean_absolute_difference_in_changes_between_members_as_percent_of_their_mean_size": 4.7}, "PBEsol against r²SCAN+rVV10": {"on_each_member's_sign": {"agree": 3, "disagree": 0}, "on_each_pair's_order": {"agree": 3, "disagree": 0}, "mean_difference": 1.57, "mean_absolute_difference_as_percent_of_the_mean_size": 18.5, "mean_absolute_difference_in_changes_between_members_as_percent_of_their_mean_size": 24.0}, "LDA against r²SCAN+rVV10": {"on_each_member's_sign": {"agree": 3, "disagree": 0}, "on_each_pair's_order": {"agree": 3, "disagree": 0}, "mean_difference": 1.6, "mean_absolute_difference_as_percent_of_the_mean_size": 18.7, "mean_absolute_difference_in_changes_between_members_as_percent_of_their_mean_size": 26.5}}}, {"quantity": "the wurtzite phase's thickness coupling kt², in %", "methods_and_checks": ["DFT, for one domain at 0 K, from structures that the learned potential PET-MAD proposed. Each functional has its own relaxations. Against measurements, the coupling of stress-free cells in r²SCAN+rVV10 had errors of −4 to +94% (7 values) in AlN and its alloys."], "members": [{"member": "n = 0 (Al48N48)", "r²SCAN+rVV10": 8.9, "r²SCAN": 8.5, "PBEsol": 10.0, "LDA": 10.4}, {"member": "n = 4 (Al40Mg4Zr4N48)", "r²SCAN+rVV10": 14.3, "r²SCAN": 13.5, "PBEsol": 16.0, "LDA": 16.9}, {"member": "n = 8 (Al32Mg8Zr8N48)", "r²SCAN+rVV10": 22.6, "r²SCAN": 21.4, "PBEsol": 25.8, "LDA": 27.1}], "agreement": {"margin": 0.15, "all methods": {"on_each_member's_sign": {"agree": 3, "disagree": 0}, "on_each_pair's_order": {"agree": 3, "disagree": 0}}, "r²SCAN against r²SCAN+rVV10": {"on_each_member's_sign": {"agree": 3, "disagree": 0}, "on_each_pair's_order": {"agree": 3, "disagree": 0}, "mean_difference": -0.8, "mean_absolute_difference_as_percent_of_the_mean_size": 5.2, "mean_absolute_difference_in_changes_between_members_as_percent_of_their_mean_size": 5.8}, "PBEsol against r²SCAN+rVV10": {"on_each_member's_sign": {"agree": 3, "disagree": 0}, "on_each_pair's_order": {"agree": 3, "disagree": 0}, "mean_difference": 2.0, "mean_absolute_difference_as_percent_of_the_mean_size": 13.1, "mean_absolute_difference_in_changes_between_members_as_percent_of_their_mean_size": 15.3}, "LDA against r²SCAN+rVV10": {"on_each_member's_sign": {"agree": 3, "disagree": 0}, "on_each_pair's_order": {"agree": 3, "disagree": 0}, "mean_difference": 2.87, "mean_absolute_difference_as_percent_of_the_mean_size": 18.8, "mean_absolute_difference_in_changes_between_members_as_percent_of_their_mean_size": 21.9}}}, {"quantity": "the wurtzite phase's C33, in GPa", "methods_and_checks": ["DFT, for one domain at 0 K, from structures that the learned potential PET-MAD proposed. Each functional has its own relaxations. Against measurements, the stiffness of stress-free cells in r²SCAN+rVV10 had errors of −16 to +14% (19 values) in AlN and its alloys."], "members": [{"member": "n = 0 (Al48N48)", "r²SCAN+rVV10": 355.0, "r²SCAN": 355.0, "PBEsol": 325.0, "LDA": 340.0}, {"member": "n = 4 (Al40Mg4Zr4N48)", "r²SCAN+rVV10": 276.0, "r²SCAN": 277.0, "PBEsol": 249.0, "LDA": 259.0}, {"member": "n = 8 (Al32Mg8Zr8N48)", "r²SCAN+rVV10": 208.0, "r²SCAN": 210.0, "PBEsol": 183.0, "LDA": 190.0}], "agreement": {"margin": 1.5, "all methods": {"on_each_member's_sign": {"agree": 3, "disagree": 0}, "on_each_pair's_order": {"agree": 3, "disagree": 0}}, "r²SCAN against r²SCAN+rVV10": {"on_each_member's_sign": {"agree": 3, "disagree": 0}, "on_each_pair's_order": {"agree": 3, "disagree": 0}, "mean_difference": 1.0, "mean_absolute_difference_as_percent_of_the_mean_size": 0.4, "mean_absolute_difference_in_changes_between_members_as_percent_of_their_mean_size": 1.4}, "PBEsol against r²SCAN+rVV10": {"on_each_member's_sign": {"agree": 3, "disagree": 0}, "on_each_pair's_order": {"agree": 3, "disagree": 0}, "mean_difference": -27.3, "mean_absolute_difference_as_percent_of_the_mean_size": 9.8, "mean_absolute_difference_in_changes_between_members_as_percent_of_their_mean_size": 3.4}, "LDA against r²SCAN+rVV10": {"on_each_member's_sign": {"agree": 3, "disagree": 0}, "on_each_pair's_order": {"agree": 3, "disagree": 0}, "mean_difference": -16.7, "mean_absolute_difference_as_percent_of_the_mean_size": 6.0, "mean_absolute_difference_in_changes_between_members_as_percent_of_their_mean_size": 2.0}}}]}